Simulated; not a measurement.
{"formula": "RbZnSbCl6", "space_group": "P312", "property": "refractive index and optical absorption", "method": {"name": "r²SCAN+rVV10 by independent particles, moved to HSE06's gap, without excitons, local fields, phonons or spin–orbit coupling", "program": "dft", "known_error": "In our tests on 54 crystals with direct gaps over 1.2 eV, it missed the refractive index measured below the gap by 3% on average, while Abbe numbers were about a quarter too high, and absorption near the edge was often only half the measured."}, "notes": ["The onsets rest on HSE06's gap, which is too narrow in such halides, and leave out excitons, which lower a real edge and so take back part of that error. In our tests on five, that gap lay from 1.5 eV under the measured edge of absorption to 0.3 above it.", "The remaining notes are on the crystal's structure and ground state.", "The gap of a halide in r²SCAN+rVV10 is typically 25 to 35% too narrow, by our tests.", "With spin–orbit coupling a gap in r²SCAN+rVV10 is usually too narrow, so it needn't be nearer the real one than the gap without."], "caution": "Some of these results are doubtful; see the notes after them.", "values": {"refractive_index_at_long_wavelengths": 1.87, "electronic_permittivity": 3.5, "refractive_index_at_589_nm": 1.94, "refractive_index_at_589_nm_by_polarisation": {"across c": 1.95, "along c": 1.9}, "birefringence_at_long_wavelengths": 0.049, "birefringence_at_589_nm": 0.055, "abbe_number": 18, "onset_of_direct_absorption_at_1_per_μm_eV": 4.31, "onset_above_band_gap_eV": 0.08, "onset_of_direct_absorption_at_10_per_μm_eV": 4.37, "direct_absorption_at_589_nm_per_μm": 0, "efficiency_of_an_ideal_solar_cell_0.5_μm_thick_by_direct_absorption_percent": 0.0}, "structure": {"cell": {"a": 6.649, "c": 7.121}, "sites": [["Rb", "1a", 0, 0, 0], ["Zn", "1d", "1/3", "2/3", 0.5], ["Sb", "1f", "2/3", "1/3", 0.5], ["Cl", "6l", 0.0225, 0.3801, 0.2956]], "relaxed_in": "r²SCAN+rVV10", "starting_structure": "a calculated one from the Alexandria database"}, "ground_state": {"method": "r²SCAN+rVV10", "program": "dft", "energy_above_hull_meV_per_atom": 58, "magnetic_order": "none"}, "notes_on_the_results": {"notes": ["Every transition is moved up by 0.58 eV, which makes the least direct gap 4.31 eV, as in HSE06. The band gap in HSE06 is 4.24 eV, and without phonons nothing is absorbed between the two.", "The transition across r²SCAN+rVV10's least direct gap, at A, is allowed: its Kane energy 2|p|²/m is 1.11 eV, as a mean over polarisations (0.00 across c and 3.3 along c).", "The polarisations' onsets lie close together: their spread, from where one reaches 1 per μm to where all do, is 0.01 eV.", "Up to 11 eV, the mean ε₂, smoothed by 0.1 eV, has peaks of 5.7 at 4.8 eV, 5.2 at 6.9 eV and 2.6 at 8.6 eV.", "Spin–orbit coupling, which is left out, narrows the least direct gap by 0.29 eV, and may move the onsets by as much."]}, "run_times": {"this_property": ["HSE06 single point with band energies (9 atoms, 3×3×3 k-mesh, bands at 6 k-points): 14 s on 16 vCPUs (AMD EPYC).", "r²SCAN+rVV10 single point with independent-particle optics (9 atoms, 81 k-points, 88 bands, k·p interpolation between the k-points): 48 s on 4 vCPUs (Intel Xeon).", "r²SCAN+rVV10 single point with independent-particle optics (9 atoms, 81 k-points, 1 k-point for the optics, 24 empty bands): 44 s on 4 vCPUs (Intel Xeon).", "Together these used 9.9 vCPU-minutes."]}}